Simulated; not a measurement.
{"formula": "LiH", "space_group": "Fm-3m", "property": "the optical frequencies, with the atoms that move in each", "method": {"name": "lattice dynamics at Γ, starting from the crystal as relaxed in rVV10", "program": "VASP 6.6.1", "run_in": "rVV10", "as_run": ["VASP calculated the vibrations at Γ from displacements in rVV10, for the relaxed crystal."], "in_general": "The harmonic frequencies at the zone centre of the primitive cell are calculated in the ground state's own method and magnetic order, for a metal or an insulator. They leave out the longitudinal shift, anharmonicity and the rest of the zone, so they can't show that a crystal is stable. Against 15 or more crystals' measurements, r²SCAN's and HSE06's highest frequency was typically 2 or 3% off, more if soft. Our DFT code gives the force constants, or VASP the forces on displaced atoms, from which our own scripts take them. The scripts impose the crystal's symmetry and the acoustic sum rule, and find the modes."}, "notes": ["VASP calculated the vibrations at Γ from displacements in rVV10, for the relaxed crystal."], "values": {"lowest_optical_vibration_at_Γ_in_cm⁻¹": 557, "highest_vibration_at_Γ_without_the_longitudinal_shift_in_cm⁻¹": 557}, "structure": {"cell": {"a": 4}, "sites": [["Li", "4a", 0, 0, 0], ["H", "4b", 0.5, 0.5, 0.5]], "relaxed_in": "rVV10", "starting_structure": "a measured one, of the deuterated compound, from the Crystallography Open Database"}, "notes_on_the_results": {"notes": ["Optical vibrations at Γ in cm⁻¹: 557 (×3). Its kinetic energy is 87% H and 13% Li. In a polar crystal these are the transverse frequencies.", "Each element's frequency in cm⁻¹, if one of its atoms moved in every primitive cell, all in step, with the other atoms held, as a root mean square over sites and directions: Li 198 and H 521. That leaves out the forces between an atom and its own copies, the nearest 2.8 Å away, so an atom that moved alone could be far faster. The root mean square of all the frequencies at Γ, with the three acoustic ones as zero, is 394 cm⁻¹."]}, "run_times": {"this_calculation": ["VASP, rVV10 forces in one displaced cell for Γ phonons, 2 runs (2 atoms, 8×8×8 k-mesh): 9 to 11 s each on 16 vCPUs."]}}